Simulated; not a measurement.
{"material": "amorphous SiO₂/largely crystalline HfO₂ with an oxide layer of 50% Sm and 50% Ti", "family": "dipole layers between amorphous silica and largely crystalline hafnia", "design": {"dopant": "Ti", "codopant": "Sm", "share": 50}, "added_cations_1e14_per_cm2": {"Sm": 3.63, "Ti": 3.63}, "method": "Learned potentials made this structure. NEP89 quenched the two films, and PET-MAD relaxed them, and then, with every mass set to 25 u, melted the middle of the stack at 5000 K, held it at 3200 K for 4.5 ps, cooled it to 1400 K in 9 ps and then to 100 K, and relaxed it. r²SCAN in our DFT code at 500 eV (PAW, Γ point, dipole correction) then relaxed it for up to 12 steps, towards 0.12 eV/Å. Atoms tagged 0 stayed where the potentials put them, and those tagged 2 moved as one body. The undoped stacks' and crystalline oxides' values were calculated beforehand in our DFT code, with the same PAW files. A threshold shift is the vacuum step of a blank, which is the same stack with a layer of HfO₂, less this stack's. The learned potential is poor for open 4f shells, so it melted Y in place of Sm, and only the DFT relaxation tells the two apart. There Sm is trivalent, with its 4f electrons held in the core, so their levels are left out of the gap.", "check_against_measurements": "This method missed its check: for six elements, differences between mean shifts were 0.32 V off, where 0.25 was allowed and predicting no change gives 0.44. That supports a large change's direction, and not its size. The other quantities are unchecked. No measured shift was compared for Sm. Measured with Ti alone, in other stacks: about +0.25 V for 1 nm of its oxide (Maeng et al., Applied Physics Letters 96, 082905, 2010).", "limits": "There is no silicon channel, gate metal or fixed charge, and the layer was put at the interface by hand. The potentials have no explicit long-range electrostatics. PET-MAD's energies favour large dipoles more than r²SCAN's do, so it probably exaggerates differences between layers. The slab's free faces can set its gap. The melt's height is fixed by an assumed volume for each oxide, which the added thickness mostly repeats.", "note": "This is one small glass. Its step scatters from glass to glass by 0.6 to 1.2 V, depending on the layer, so only the mean of many is a prediction. A state's shares are as our DFT code divides it among the atoms, and another division would give other shares.", "caution": "Some of these results are doubtful; see the notes after them.", "zero_of_the_shifts": "The blank only adds HfO₂ to HfO₂, which should shift nothing, yet its vacuum step lies 0.26 ± 0.05 V from that of the stack with no layer, for an unknown cause. So the zero of these shifts is unsure by about that much, and those from the blank were mostly more negative than the measured ones. This layer's mean shift is negative from the blank and positive from the stack with no layer, so the calculation doesn't show which way it moves a threshold.", "threshold_shift_of_all_cells_V": {"mean": -0.202, "standard_error": 0.065, "cells": 126, "mean_from_the_stack_with_no_layer": 0.062}, "r2SCAN": {"vacuum_step_hafnia_less_silica_eV": -0.25, "slab_gap_eV": 3.128, "highest_filled_state_shares": {"Si": 0.0, "O": 0.94, "Hf": 0.05, "Ti": 0.0, "Sm": 0.0}, "lowest_empty_state_shares": {"Si": 0.01, "O": 0.21, "Hf": 0.01, "Ti": 0.76, "Sm": 0.01}, "threshold_shift_V": -1.294, "largest_force_left_eV_per_angstrom": 0.11, "dopants": {"Sm": {"effective_coordination_number": 6.33, "oxygen_bond_angstrom": 2.353, "share_of_its_oxygens_on_Si": 0.44, "share_of_its_oxygens_on_Hf": 0.72}, "Ti": {"effective_coordination_number": 4.51, "oxygen_bond_angstrom": 1.886, "share_of_its_oxygens_on_Si": 0.19, "share_of_its_oxygens_on_Hf": 0.62}}, "Si_O_Si_bridges": 42, "oxygens_on_one_Si": 12, "O_O_bonds": 0}, "structure_from_the_learned_potentials": {"cell_angstrom": [10.5, 10.5, 29.0], "elements": "Si O Si Si Si O O O O Si O O Si O O O O O Si O O Si O O Si Si O Si O Si O O O O Si O O Si O Si O O O Si Si O Si Si Si O Si O O O Si O O O O O O O O Si O O O O O Si O O Hf O Hf O O O O O O Hf O O O Hf Hf O Hf O O Hf Hf Hf O O Hf O Hf O O Hf Hf Hf O Hf O O O Hf O O Hf Hf Hf O O O O O O Hf O O Hf O O O O O O O O O O Hf O O Hf Hf O O O O Ti Ti Sm O Sm O Sm O O O O O O O Ti O O O Ti Sm O O", "tags": "0000100111000100000111001101100111011011100001101100001110011011110010002212121222122121222221112111211221222211221221211221112222211111121111111111111111111111111111", "positions_angstrom": [[8.664, 9.329, 6.184], [10.185, 8.838, 6.123], [7.684, 6.596, 6.037], [7.259, 2.282, 8.463], [9.044, 8.481, 11.13], [2.057, 10.131, 6.105], [5.978, 1.662, 7.669], [3.51, 6.462, 17.657], [3.342, 5.468, 20.165], [2.766, 2.388, 9.059], [9.453, 3.037, 5.19], [3.985, 9.291, 7.58], [4.941, 5.082, 6.21], [10.209, 0.124, 9.147], [10.035, 4.465, 7.439], [1.264, 8.725, 8.169], [8.048, 9.364, 7.704], [1.68, 3.224, 8.236], [7.469, 8.053, 8.504], [3.582, 9.844, 12.413], [3.563, 7.364, 9.525], [2.165, 2.055, 14.388], [6.226, 5.941, 5.694], [8.746, 0.332, 5.574], [5.235, 4.345, 9.136], [2.139, 5.542, 17.761], [8.416, 2.32, 7.348], [9.225, 0.829, 10.259], [4.175, 3.135, 9.256], [5.539, 1.998, 6.123], [4.389, 0.881, 5.853], [2.766, 5.93, 11.703], [10.454, 8.156, 10.258], [7.806, 1.324, 9.651], [3.386, 0.126, 6.894], [2.037, 2.381, 10.53], [0.478, 4.615, 9.942], [2.026, 5.938, 6.058], [6.097, 9.406, 12.721], [4.869, 9.182, 11.698], [6.739, 3.706, 9.065], [6.88, 1.986, 5.201], [7.811, 8.13, 5.436], [4.512, 8.522, 8.881], [0.859, 4.606, 8.353], [9.951, 2.156, 10.839], [1.995, 10.142, 12.345], [1.22, 8.806, 6.547], [0.689, 3.202, 11.0], [5.048, 5.32, 10.408], [9.922, 4.499, 5.81], [8.8, 5.603, 5.415], [1.813, 5.718, 7.658], [5.887, 7.891, 8.363], [4.004, 6.484, 10.853], [0.889, 2.664, 15.216], [9.264, 7.489, 12.348], [4.932, 5.23, 7.814], [3.539, 5.602, 5.592], [1.694, 10.03, 10.708], [0.646, 4.043, 12.333], [0.9, 5.006, 5.294], [4.884, 9.558, 10.115], [0.735, 9.414, 9.538], [7.868, 8.08, 10.064], [8.988, 10.116, 11.346], [4.967, 3.49, 5.899], [1.839, 7.519, 5.804], [4.98, 9.723, 15.215], [8.409, 1.913, 5.776], [7.998, 6.759, 7.651], [3.024, 1.074, 8.138], [6.214, 5.222, 22.284], [7.325, 3.472, 21.994], [4.478, 10.49, 19.633], [10.047, 10.47, 21.796], [0.69, 5.062, 20.245], [7.656, 1.723, 23.808], [3.336, 10.325, 17.76], [4.847, 1.719, 23.76], [10.046, 3.465, 21.792], [3.549, 10.469, 23.383], [9.033, 4.9, 15.028], [2.077, 10.468, 21.991], [7.327, 10.474, 21.994], [1.845, 8.833, 18.151], [0.962, 1.719, 22.273], [2.999, 1.352, 15.668], [0.964, 8.719, 22.275], [2.405, 8.72, 23.805], [2.404, 1.722, 23.799], [8.801, 3.469, 23.381], [0.964, 5.218, 22.274], [9.956, 3.55, 19.602], [8.688, 1.909, 19.941], [8.398, 10.407, 18.454], [6.214, 8.723, 22.282], [8.615, 5.066, 20.2], [7.418, 5.393, 18.66], [5.864, 6.884, 18.247], [4.798, 10.472, 21.8], [4.5, 6.99, 19.762], [10.086, 6.661, 19.664], [8.801, 10.472, 23.383], [7.658, 5.22, 23.81], [4.08, 3.688, 19.815], [10.099, 1.72, 23.752], [4.848, 5.221, 23.758], [2.076, 6.969, 21.992], [6.211, 1.722, 22.283], [5.871, 1.855, 16.018], [3.087, 3.171, 13.736], [3.55, 6.968, 23.384], [3.547, 3.469, 23.383], [9.997, 0.21, 19.679], [10.044, 6.968, 21.792], [4.848, 8.719, 23.755], [1.548, 5.235, 16.259], [2.404, 5.219, 23.804], [0.363, 8.707, 19.955], [5.931, 1.606, 20.151], [8.804, 6.97, 23.383], [7.658, 8.726, 23.809], [0.727, 1.791, 20.114], [7.209, 1.589, 18.656], [1.096, 6.348, 13.889], [4.796, 6.97, 21.799], [10.099, 5.218, 23.749], [4.796, 3.47, 21.8], [2.076, 3.471, 21.987], [10.1, 8.715, 23.752], [8.412, 7.247, 18.716], [7.495, 3.396, 17.848], [5.891, 8.811, 20.084], [6.952, 6.783, 13.757], [0.557, 8.016, 14.699], [6.882, 5.383, 16.47], [7.326, 6.973, 21.999], [10.36, 4.086, 16.258], [5.071, 6.44, 16.352], [3.304, 8.661, 19.646], [5.907, 5.137, 20.088], [1.223, 6.781, 18.396], [9.672, 5.079, 17.993], [4.562, 0.461, 16.294], [5.795, 8.195, 14.136], [0.504, 6.175, 11.801], [4.796, 7.539, 11.803], [7.058, 8.756, 18.019], [1.719, 0.998, 13.196], [1.927, 1.797, 17.835], [4.322, 7.136, 14.59], [9.254, 7.716, 15.459], [2.371, 4.031, 18.35], [1.681, 8.466, 16.207], [3.387, 1.742, 19.608], [1.101, 9.021, 13.072], [5.763, 0.137, 17.987], [8.023, 6.414, 15.154], [0.712, 10.46, 18.098], [4.977, 3.517, 18.039], [10.392, 2.676, 17.743], [5.879, 3.567, 16.525], [2.966, 5.211, 13.996], [4.608, 4.634, 15.608], [6.562, 7.903, 15.924]]}, "structure_after_r2SCAN": {"cell_angstrom": [10.5, 10.5, 29.0], "elements": "Si O Si Si Si O O O O Si O O Si O O O O O Si O O Si O O Si Si O Si O Si O O O O Si O O Si O Si O O O Si Si O Si Si Si O Si O O O Si O O O O O O O O Si O O O O O Si O O Hf O Hf O O O O O O Hf O O O Hf Hf O Hf O O Hf Hf Hf O O Hf O Hf O O Hf Hf Hf O Hf O O O Hf O O Hf Hf Hf O O O O O O Hf O O Hf O O O O O O O O O O Hf O O Hf Hf O O O O Ti Ti Sm O Sm O Sm O O O O O O O Ti O O O Ti Sm O O", "tags": "0000100111000100000111001101100111011011100001101100001110011011110010002212121222122121222221112111211221222211221221211221112222211111121111111111111111111111111111", "positions_angstrom": [[8.664, 9.329, 6.184], [10.185, 8.838, 6.123], [7.684, 6.596, 6.037], [7.259, 2.282, 8.463], [8.968, 8.589, 11.146], [2.057, 10.131, 6.105], [5.978, 1.662, 7.669], [3.349, 6.086, 17.338], [3.22, 4.994, 19.832], [2.773, 2.387, 9.054], [9.453, 3.037, 5.19], [3.985, 9.291, 7.58], [4.941, 5.082, 6.21], [10.235, 0.205, 9.153], [10.035, 4.465, 7.439], [1.264, 8.725, 8.169], [8.048, 9.364, 7.704], [1.68, 3.224, 8.236], [7.469, 8.053, 8.504], [3.652, 9.893, 12.359], [3.568, 7.358, 9.515], [2.126, 1.6, 14.172], [6.226, 5.941, 5.694], [8.746, 0.332, 5.574], [5.25, 4.349, 9.133], [2.024, 5.114, 17.503], [8.416, 2.32, 7.348], [9.232, 0.898, 10.258], [4.171, 3.155, 9.262], [5.539, 1.998, 6.123], [4.389, 0.881, 5.853], [2.772, 5.792, 11.576], [10.323, 8.238, 10.193], [7.803, 1.346, 9.652], [3.386, 0.126, 6.894], [2.025, 2.323, 10.501], [0.464, 4.591, 9.93], [2.026, 5.938, 6.058], [6.191, 9.194, 12.675], [4.933, 9.189, 11.684], [6.75, 3.713, 9.043], [6.88, 1.986, 5.201], [7.811, 8.13, 5.436], [4.512, 8.522, 8.881], [0.859, 4.606, 8.353], [9.931, 2.225, 10.852], [2.041, 9.833, 12.213], [1.22, 8.806, 6.547], [0.726, 3.194, 10.988], [5.118, 5.347, 10.39], [9.922, 4.499, 5.81], [8.8, 5.603, 5.415], [1.813, 5.718, 7.658], [5.887, 7.891, 8.363], [4.007, 6.447, 10.825], [0.951, 2.345, 15.03], [9.271, 7.721, 12.439], [4.932, 5.23, 7.814], [3.539, 5.602, 5.592], [1.788, 9.913, 10.58], [0.8, 4.021, 12.322], [0.9, 5.006, 5.294], [4.928, 9.548, 10.098], [0.699, 9.435, 9.496], [7.815, 8.109, 10.085], [8.961, 10.211, 11.342], [4.967, 3.49, 5.899], [1.839, 7.519, 5.804], [4.881, 9.082, 15.064], [8.409, 1.913, 5.776], [7.998, 6.759, 7.651], [3.024, 1.074, 8.138], [6.055, 4.703, 21.992], [7.167, 2.953, 21.702], [4.341, 9.994, 19.361], [9.888, 9.951, 21.504], [0.546, 4.55, 19.941], [7.498, 1.204, 23.516], [3.222, 9.804, 17.478], [4.689, 1.2, 23.468], [9.887, 2.946, 21.5], [3.391, 9.95, 23.091], [8.899, 4.398, 14.742], [1.919, 9.95, 21.699], [7.169, 9.955, 21.702], [1.693, 8.352, 17.9], [0.804, 1.2, 21.981], [2.94, 0.816, 15.376], [0.805, 8.2, 21.984], [2.247, 8.201, 23.514], [2.246, 1.203, 23.507], [8.643, 2.95, 23.089], [0.805, 4.699, 21.982], [9.8, 3.047, 19.339], [8.528, 1.422, 19.674], [8.283, 9.978, 18.126], [6.056, 8.204, 21.99], [8.454, 4.556, 19.909], [7.286, 4.899, 18.359], [5.732, 6.352, 17.918], [4.639, 9.953, 21.508], [4.376, 6.525, 19.458], [9.941, 6.169, 19.39], [8.642, 9.953, 23.091], [7.5, 4.702, 23.518], [3.957, 3.195, 19.526], [9.941, 1.201, 23.46], [4.69, 4.702, 23.467], [1.918, 6.45, 21.7], [6.053, 1.204, 21.991], [5.773, 1.319, 15.646], [3.051, 2.613, 13.39], [3.392, 6.45, 23.092], [3.389, 2.95, 23.091], [9.844, -0.272, 19.396], [9.886, 6.449, 21.5], [4.689, 8.2, 23.464], [1.384, 4.836, 16.017], [2.246, 4.7, 23.513], [0.212, 8.216, 19.673], [5.8, 1.075, 19.885], [8.645, 6.451, 23.092], [7.499, 8.207, 23.518], [0.565, 1.301, 19.825], [7.063, 1.12, 18.386], [0.793, 6.144, 13.797], [4.638, 6.451, 21.507], [9.941, 4.699, 23.457], [4.638, 2.951, 21.509], [1.918, 2.952, 21.696], [9.941, 8.196, 23.46], [8.261, 6.754, 18.478], [7.354, 2.912, 17.543], [5.746, 8.295, 19.775], [6.954, 6.335, 13.338], [0.247, 7.833, 14.44], [6.708, 4.824, 16.12], [7.167, 6.454, 21.708], [10.211, 3.674, 16.04], [4.914, 5.9, 16.039], [3.158, 8.171, 19.387], [5.759, 4.586, 19.758], [1.084, 6.317, 18.147], [9.518, 4.636, 17.712], [4.486, -0.083, 16.039], [5.723, 7.646, 13.796], [0.554, 6.319, 11.64], [4.72, 7.536, 11.8], [6.972, 8.272, 17.582], [1.436, 0.531, 13.119], [1.832, 1.338, 17.505], [4.264, 6.533, 14.238], [9.047, 7.24, 15.326], [2.297, 3.592, 18.031], [1.398, 8.115, 15.937], [3.246, 1.235, 19.376], [1.344, 8.478, 12.719], [5.632, -0.317, 17.702], [7.891, 5.912, 14.849], [0.572, 9.978, 17.838], [4.844, 2.76, 17.754], [10.215, 2.211, 17.452], [5.728, 3.004, 16.235], [2.622, 4.687, 13.833], [4.369, 4.074, 15.455], [6.454, 7.266, 15.538]]}, "notes_on_the_results": {"known_limit": "Where our DFT code holds a lanthanide's 4f shell in the core, it uses pslibrary's PAW files with an added f projector. That projector was set by agreement with VASP, so a repeat in VASP isn't wholly independent. "}, "run_times": ["melt and quench of 2 cells with the learned potential PET-MAD, 64 runs (166 atoms): 2,433 to 7,972 s each on 4 vCPUs (AMD EPYC, Intel Xeon).", "r²SCAN relaxation in our DFT code, 128 runs (166 atoms): 126 to 1,040 s each on 16 vCPUs (AMD EPYC, Intel Xeon).", "HSE06 single point in our DFT code, 4 runs (166 atoms): 474 to 921 s each on 16 vCPUs (AMD EPYC)."]}